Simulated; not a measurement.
{"formula": "CuMo6Se8", "space_group": "R-3", "property": "relaxed structure and formation energy", "method": {"name": "r²SCAN", "program": "dft", "known_error": "On compounds other than oxides and halides in our tests, it missed measured formation enthalpies by 0.06 eV per atom and volumes by 1.6% on average. Its competing phases and elements may have used any of our builds. Put on one zero, their energies agreed within 0.13 meV per atom in nine of ten, but about one magnetic run in fifty ended in another state."}, "notes": ["A learned potential took the relaxation's first steps, and DFT finished it. No distortion of lower symmetry was looked for, except any that an order of spins or orbitals brings, so the crystal may be unstable against one.", "The hull is built from a list of measured and predicted phases of these elements, in the same method. Most of those were relaxed by a learned potential and then loosely by DFT, which in a few left the potential's cell as it was.", "In our tests the cohesive energies of 22 transition metals missed by 0.4 eV per atom on average, and a compound carries its elements' errors in proportion.", "The states at the Fermi level are averaged over about 0.1 eV.", "A label such as Se1 counts that element's sites, in the structure's order.", "The formation energy is relative to fcc Cu, bcc Mo and trigonal Se.", "Our list of phases has no other structure of this formula, so none was compared."], "values": {"formation_energy_eV_per_atom": -0.537, "energy_above_hull_meV_per_atom": 62, "cohesive_energy_eV_per_atom": 4.4, "band_gap_eV": 0.0, "states_at_fermi_level_per_eV_per_atom": 0.66, "unenhanced_sommerfeld_coefficient_mJ_per_K2_per_mol_of_atoms": 1.55, "density_g_per_cm3": 6.84, "volume_Å3_per_atom": 20.56, "magnetic_order": "none", "dimensions_of_bonding": 3, "is_polar": false, "nearest_neighbours_Å": {"Cu–Se": 2.3, "Mo–Se": 2.54}, "neighbours": {"Cu": "8 Se (2 at 2.30 and 6 at 3.33 Å, the nearest two 180° apart)", "Mo": "5 Se at 2.54 to 2.68 Å and 4 Mo (2 at 2.68 and 2 at 2.72 Å)", "Se1": "1 Cu at 2.30 Å and 3 Mo at 2.56 Å", "Se2": "4 Mo at 2.54 to 2.68 Å and 1 Cu at 3.33 Å"}, "lowest_mixture_of_other_formulas": [{"formula": "MoSe2", "space_group": "R3m", "share_of_atoms": 0.8, "formation_energy_eV_per_atom": -0.749, "structure_is_from": "the Materials Project"}, {"formula": "Mo", "share_of_atoms": 0.133}, {"formula": "Cu", "share_of_atoms": 0.067}], "energy_above_that_mixture_meV_per_atom": 62}, "structure": {"cell": {"a": 9.9, "c": 10.902}, "sites": [["Cu", "3a", 0, 0, 0], ["Mo", "18f", 0.0166, 0.164, 0.3975], ["Se", "6c", 0, 0, 0.2108], ["Se", "18f", 0.0143, 0.3837, 0.2556]], "relaxed_in": "r²SCAN", "before_relaxation": {"source": "a calculated one from the Alexandria database", "space_group": "R-3", "cell": {"a": 9.855, "c": 11}, "sites": [["Cu", "3a", 0, 0, 0], ["Mo", "18f", 0.0188, 0.1685, 0.3953], ["Se", "6c", 0, 0, 0.2112], ["Se", "18f", 0.0111, 0.3837, 0.2541]]}}, "notes_on_the_results": {"notes": ["Through its 8 Se, Cu shares edges with 6 Mo, and corners with 18 Mo. Through its 5 Se, Mo shares edges with 1 Cu and 5 Mo, and corners with 3 Cu and 4 Mo (Mo–Se–Mo 129 to 131°).", "The relaxed crystal is itself among the listed phases, one from the Materials Project, and the Materials Project or the COD lists a sample in its space group.", "No lower state came from starting with parallel or opposed spins. The first, coarse run had moments, which died in the relaxation."]}, "run_times": {"relaxation_and_ground_state": ["The learned potential PET-MAD, first guess at the structure, which DFT may not use (15 atoms): 18 s on 4 vCPUs (AMD EPYC).", "r²SCAN single point, 3 runs (15 atoms): from 21 s (112 k-points, light settings) to 43 s (54 k-points, spin-polarised) on 4 vCPUs (Intel Xeon), summing to 89 s.", "r²SCAN single point, 9 runs: from 11 s to 52 s (both of those: 15 atoms, 112 k-points, spin-polarised, light settings) on 16 vCPUs, summing to 3.8 min.", "r²SCAN relaxation, 2 runs (15 atoms, 128 k-points, spin-polarised, 5 steps): 30 to 46 s each on 16 vCPUs (Intel Xeon).", "r²SCAN single point with band energies (15 atoms, 160 k-points, bands at 136 k-points): 35 s on 16 vCPUs (AMD EPYC).", "Together these used 98 vCPU-minutes."]}}